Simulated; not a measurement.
{"formula": "ZnBeTe2", "space_group": "Pmn2_1", "property": "point defect", "of": {"defect": "Li on Zn's site"}, "method": {"name": "DD-RSH-CAM supercell at one k-point, with the atoms held where r²SCAN+rVV10 left them after a search in PBEsol, and corrected for its size", "program": "VASP 6.6.1, with our DFT code for the band gap and the permittivities, and pydefect 0.10.1 for the correction", "known_error": "Four deep acceptors' levels were 0.4 to 1.2 eV deeper than measured."}, "notes": ["Charges from +1 to −1 were calculated, in a supercell of 48 atoms whose images lie 10.2 Å apart. There, at one mean-value k-point, away from Γ, VASP relaxed eight defect structures with PBEsol, and then, with r²SCAN+rVV10, the best at each charge that the defect held. A relaxation stops, often at its first step in the second functional, once it is predicted to gain under 4 meV more in the first or 8 meV in the second, and that gain is counted. One that runs out of steps may have up to 50 meV left. The size correction (after Kumagai and Oba) uses a static permittivity of 9.2 to 9.4 by axis.", "Only the nearest neighbours are listed, so longer bonds may be left out.", "A shallow level's depth isn't the hybrid's own, since the model takes its mass and permittivity from the study in r²SCAN.", "The remaining notes are on the crystal's structure and ground state.", "The gap in r²SCAN+rVV10 is typically 20 to 30% too narrow, by our tests.", "With spin–orbit coupling a gap in r²SCAN+rVV10 is usually too narrow, so it needn't be nearer the real one than the gap without."], "caution": "Some of these results are doubtful; see the notes after them.", "values": {"host_band_gap_eV": 2.87, "stable_charges": [0, -1], "transition_levels": [{"charges": "0/-1", "above_valence_band_eV": 0.06, "below_conduction_band_eV": 2.81, "kind": "shallow acceptor"}]}, "structure": {"cell": {"a": 4.134, "b": 8.298, "c": 5.859}, "sites": [["Zn", "2a", 0, 0.1342, 0], ["Be", "2a", 0, 0.6169, 0.0014], ["Te", "2a", 0, 0.3887, 0.2672], ["Te", "2a", 0, 0.8625, 0.229]], "relaxed_in": "r²SCAN+rVV10", "starting_structure": "a calculated one from the Alexandria database"}, "ground_state": {"method": "r²SCAN+rVV10", "program": "our DFT code", "energy_above_hull_meV_per_atom": 13, "magnetic_order": "none"}, "notes_on_the_results": {"notes": ["VASP then ran DD-RSH-CAM on two of the defect's structures and on the perfect cell, with the atoms held. Those are the states that were stable in r²SCAN or might become so, and the hybrid hasn't tested any other charge. The valence-band top is the perfect cell's highest level, moved by r²SCAN's step from its k-point to the true top, and the gap of 2.9 eV is DD-RSH-CAM's by our DFT code. These values leave out spin–orbit coupling, which narrows the ground state's gap by 0.25 eV. DD-RSH-CAM's share of exact exchange falls from 100% at short range to 14% at long range, which is the inverse of the crystal's electronic permittivity, and is half way between at 0.4 Å.", "As the Fermi level rises through the gap, the defect's charge goes from 0 to −1. (0/−1) is shallow: no deeper state of its hole was found, and a hydrogen-like model with a calculated band mass of 0.4 free-electron masses binds it by roughly 0.063 eV. No positive state was found to be stable in the gap.", "Counting from the valence-band top, the study from r²SCAN+rVV10's energies, in HSE06's gap of 2.6 eV, has (0/−1) shallow, about 0.063 eV from the valence-band top by a hydrogen-like model.", "At a charge of −1, it has 4 Te at 2.63 Å, where Zn had 4 Te at 2.62 Å.", "In DD-RSH-CAM some of the charge is in a band at a charge of 0, so that state is left out.", "These further numbers aren't settled. A state at a charge of 0 isn't counted, since some of the charge is in a band. If it is counted, then by DD-RSH-CAM's own states, at 0 and −1, (0/−1) lies 0.09 eV above the valence-band top. The energy of so spread a hole depends on the cell. At its one k-point, the perfect crystal's highest filled level lies 0.44 eV below the valence-band top, and the hole gains up to 0.23 eV by exchange with itself."]}, "run_times": {"this_property": ["Our DFT code, r²SCAN DFPT permittivity and Born charges with their ground state (8 atoms, 80 k-points, 350-point k-mesh for the density and further k-points of its own for the field's response): 47 s on 16 vCPUs (AMD EPYC).", "Our DFT code, RPA@r²SCAN dielectric matrix at one q-point with its ground state (8 atoms, 4 k-points, 838 empty bands, 150 eV screening cutoff): 28 s on 16 vCPUs (Intel Xeon).", "Our DFT code, DD-RSH-CAM single point (8 atoms, 64 k-points): 49 s on 16 vCPUs (Intel Xeon).", "Our DFT code, DD-RSH-CAM's screened stand-in single point with band energies (8 atoms, 64 k-points, bands at 1 k-point): 76 s on 16 vCPUs (Intel Xeon).", "Our DFT code, r²SCAN single point, 2 runs (8 atoms): 7 s (48 k-points) and 15 s (210 k-points) on 4 vCPUs (AMD EPYC).", "Our DFT code, r²SCAN single point with band energies, 2 runs (8 atoms, 48 k-points): 13 s (bands at 18 k-points) and 26 s (bands at 87 k-points) on 4 vCPUs (AMD EPYC).", "Our DFT code, HSE06 single point with band energies (8 atoms, 64 k-points, bands at 1 k-point): 46 s on 16 vCPUs (Intel Xeon).", "Our DFT code, r²SCAN single point with band energies (8 atoms, 108 k-points, bands at 4 k-points): 11 s on 4 vCPUs (Intel Xeon).", "Our DFT code, r²SCAN DFPT Γ-point phonons, permittivity and Born charges with their ground state (8 atoms, 80 k-points, 350-point k-mesh for the density and further k-points of its own for the field's response): 74 s on 16 vCPUs (Intel Xeon).", "pydefect, finite-size charge corrections, 8 runs: 1 to 3 s each on 4 vCPUs (AMD EPYC), summing to 14 s.", "Its runs, timed or not, include those on the perfect crystal, and the semilocal search for the defect's structures."]}}